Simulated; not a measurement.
{"formula": "MgFeF4", "space_group": "C2/c", "property": "vacancy", "of": {"defect": "F vacancy", "site": ["F", "8f", 0.1842, 0.2032, 0.1834], "charge": 0}, "method": {"name": "r²SCAN+U (U = 2.5 eV on Fe) supercell, relaxed in a fixed cell", "program": "dft", "known_error": ""}, "notes": ["It is in an antiferromagnetic supercell of 96 atoms that repeats every 10.1 Å.", "With a U, the energy of elemental F has a shift that is fitted to measured formation enthalpies.", "In the compound the chemical potential of F is at most its element's, and wherever it is lower, the vacancy costs less by as much.", "Only the neutral defect was calculated, though in a crystal with a gap a charged one may cost less.", "An element's sites are numbered in the order in which the structure lists them.", "The remaining notes are on the crystal's structure and ground state.", "In our tests on five chlorides and bromides, the gap in r²SCAN with a U was up to 1.5 eV too narrow. We have tested no fluoride, whose gap may be several eV too narrow.", "r²SCAN+U can choose the wrong magnetic order, or give one to a crystal that really has none."], "caution": "The crystal's structure or ground state is in some doubt; see the notes after the results.", "values": {"formation_energy_with_its_atom_put_in_its_element_eV": 6.15, "element_as": "F₂'s fitted energy", "change_of_net_moment_muB": 1.0}, "structure": {"cell": {"a": 6.861, "b": 10.843, "c": 4.915, "beta": 132.74}, "sites": [["Mg", "4e", 0, 0.0867, 0.25], ["Fe", "4e", 0, 0.654, 0.25], ["F", "8f", 0.1842, 0.2032, 0.1834], ["F", "8f", 0.2337, 0.0432, 0.7853]], "relaxed_in": "r²SCAN+U (U = 2.5 eV on Fe)", "starting_structure": "a calculated one from the Alexandria database"}, "ground_state": {"method": "r²SCAN+U", "program": "dft", "energy_above_hull_meV_per_atom": 53, "magnetic_order": "antiferromagnetic", "kind_of_order_is_decided_in_this_method": false}, "notes_on_the_results": {"notes": ["Of the sites that DFT relaxed, the cheapest is F1.", "Relaxing moves the nearest atoms: 1 Mg by 0.03 Å outwards; 2 Fe by 0.17 Å inwards.", "The crystal's gap in r²SCAN+U is 3.28 eV, and the vacancy leaves 1.0 electrons in it, about 1.2 eV above the valence band. Its empty levels lie down to about 0.1 eV under the conduction band, and further filled levels lie up to about 0.2 eV above the valence band.", "Taken as a simple anion's, the vacancy frees one electron. A U can hold it on single atoms, so relaxations were started with it on chosen atoms, and with none chosen. In the lowest, no single atom with a U takes up much of it. Every start ended in that state. Other placements may be lower.", "A learned potential (PET-OMat) gave DFT its first guesses, and found no other low minimum by pushing the atoms around this vacancy. Also relaxed: F2, 0.43 eV higher (its largest move is Fe's 0.17 Å and its highest filled level lies about 1.7 eV above the valence band).", "The remaining notes are on the crystal's structure and ground state.", "The magnetic order is undecided, since the lowest states are too close to rank with confidence."]}, "run_times": {"this_property": ["The learned potential PET-OMat, relaxations of a supercell with a vacancy (95 atoms, 2 defect positions): 55 s on 16 vCPUs (AMD EPYC).", "r²SCAN+U relaxation in a fixed cell, 7 runs (6 k-points, spin-polarised): from 2.6 min (96 atoms, 4 steps) to 9.6 min (95 atoms, 13 steps) on 16 vCPUs (Intel Xeon), summing to 41 min.", "r²SCAN+U single point (24 atoms, 24 k-points, spin-polarised): 36 s on 4 vCPUs (Intel Xeon).", "r²SCAN+U single point, 2 runs (spin-polarised): 39 s (24 atoms, 64 k-points) and 2.5 min (95 atoms, 16 k-points) on 16 vCPUs (Intel Xeon).", "Together these used 12 vCPU-hours.", "Its runs, timed or not, include those on the perfect crystal, but not any shared ones behind its element's energy."]}}